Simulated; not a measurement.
{"formula": "Ag3AsS4", "space_group": "I-42m", "property": "refractive index and optical absorption", "method": {"name": "r²SCAN by independent particles, moved to HSE06's gap, without excitons, local fields, phonons or spin–orbit coupling", "program": "dft", "known_error": "In our tests on 54 crystals with direct gaps over 1.2 eV, it missed the refractive index measured below the gap by 3% on average, while Abbe numbers were about a quarter too high, and absorption near the edge was often only half the measured."}, "notes": ["The onsets share the error of HSE06's gap. In our tests on 80 compounds of Cu or Ag, HSE06 missed the measured gap by 0.35 eV on average, and was usually too narrow.", "The remaining notes are on the crystal's structure and ground state.", "r²SCAN puts Cu's and Ag's filled d levels too high, so such a compound's gap is typically 0.6 to 1.1 eV too narrow, and can close."], "values": {"refractive_index_at_long_wavelengths": 2.7, "electronic_permittivity": 7.28, "refractive_index_at_589_nm": 3.15, "refractive_index_at_589_nm_by_polarisation": {"across c": 3.12, "along c": 3.22}, "birefringence_at_long_wavelengths": 0.032, "birefringence_at_589_nm": 0.095, "abbe_number": null, "onset_of_direct_absorption_at_1_per_μm_eV": 1.54, "onset_above_band_gap_eV": 0.03, "onset_of_direct_absorption_at_10_per_μm_eV": 2.23, "direct_absorption_at_589_nm_per_μm": 7.6, "efficiency_of_an_ideal_solar_cell_0.5_μm_thick_by_direct_absorption_percent": 30.3}, "structure": {"cell": {"a": 5.726, "c": 11.098}, "sites": [["Ag", "2a", 0, 0, 0], ["Ag", "4d", 0, 0.5, 0.25], ["As", "2b", 0, 0, 0.5], ["S", "8i", 0.222, 0.222, 0.3851]], "relaxed_in": "r²SCAN", "starting_structure": "a calculated one from the Open Quantum Materials Database"}, "ground_state": {"method": "r²SCAN", "program": "dft", "energy_above_hull_meV_per_atom": 10, "magnetic_order": "none"}, "notes_on_the_results": {"notes": ["Every transition is moved up by 0.72 eV, which makes the least direct gap 1.51 eV, as in HSE06. That is also its band gap.", "The transition across r²SCAN's least direct gap, at Γ, is allowed: its Kane energy 2|p|²/m is 2.87 eV, as a mean over polarisations (4.3 across c and 0.00 along c). That is summed over the 2 transitions within about 0.03 eV of the lowest. Another strong transition lies only 0.13 eV higher, and isn't counted.", "Some polarisation reaches 1 per μm at 1.53 eV, and at 1.64 eV all of them do, a spread of 0.12 eV. By axis, it is first reached at 1.53 eV across c and 1.64 eV along c.", "Up to 9 eV, the mean ε₂, smoothed, has peaks of 6.6 at 2.5 eV, 8.4 at 4.4 eV, 6.6 at 5.1 eV and 8.8 at 8.2 eV.", "Light of 589 nm lies above the direct gap, so the index there is the real part of a complex one, which we haven't tested and which can change fast with the wavelength. The mean index doesn't rise from 656 nm to 486, where it is 3.08 and 2.86, so it has no Abbe number.", "Sunlight (AM1.5G) offers 28.5 mA/cm² above the band gap of 1.51 eV, of which a film 500 nm thick on a mirror, with no reflection at its front, absorbs 27.1. With only the radiative loss of a perfect absorber with that gap, a film's efficiency would be 30.3%.", "The remaining notes are on the crystal's structure and ground state.", "The crystal lies 10 meV per atom above another structure of this formula, a measured one (COD 1509825) in space group Pmn2_1."]}, "run_times": {"this_property": ["HSE06 single point with band energies (8 atoms, 75 k-points, bands at 3 k-points): 29 s on 16 vCPUs (Intel Xeon).", "r²SCAN single point with independent-particle optics, 2 runs (8 atoms, 200 k-points): 10 s (1 k-point for the optics, 13 empty bands) and 2.1 min (35 empty bands) on 4 vCPUs (AMD EPYC).", "Together these used 17 vCPU-minutes."]}}